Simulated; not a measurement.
{"formula": "Hf3ZrCN3", "space_group": "Pm-3m", "property": "relaxed structure and formation energy", "method": {"name": "r²SCAN", "program": "dft", "known_error": "On compounds other than oxides and halides in our tests, it missed measured formation enthalpies by 0.06 eV per atom and volumes by 1.6% on average. Its competing phases and elements may have used one too. Put on one zero, their energies agreed within 0.13 meV per atom in nine of ten, but about one magnetic run in fifty ended in another state."}, "notes": ["A learned potential took the relaxation's first steps, and DFT finished it. No distortion of lower symmetry was looked for, except any that an order of spins or orbitals brings, so the crystal may be unstable against one.", "The values with spin–orbit coupling rest on a further run, with no atom moved. All the others leave it out.", "The hull is built from a list of measured and predicted phases of these elements, in the same method. Most of those were relaxed by a learned potential and then loosely by DFT, which in a few left the potential's cell as it was.", "In our tests the cohesive energies of 22 transition metals missed by 0.4 eV per atom on average, and a compound carries its elements' errors in proportion.", "The states at the Fermi level are averaged over about 0.1 eV.", "Our list of phases has no other structure of this formula, so none was compared."], "values": {"formation_energy_eV_per_atom": -1.744, "energy_above_hull_meV_per_atom": 25, "cohesive_energy_eV_per_atom": 7.59, "band_gap_eV": 0.0, "states_at_fermi_level_per_eV_per_atom": 0.27, "unenhanced_sommerfeld_coefficient_mJ_per_K2_per_mol_of_atoms": 0.63, "density_g_per_cm3": 11.85, "volume_Å3_per_atom": 11.92, "magnetic_order": "none", "formation_energy_with_spin_orbit_eV_per_atom": -1.741, "band_gap_with_spin_orbit_eV": 0.0, "states_at_fermi_level_with_spin_orbit_per_eV_per_atom": 0.27, "dimensions_of_bonding": 3, "is_polar": false, "nearest_neighbours_Å": {"Hf–C": 2.28, "Hf–N": 2.28, "Zr–N": 2.28}, "neighbours": {"Hf": "2 C at 2.28 Å, 4 N at 2.28 Å, 8 Hf at 3.23 Å and 4 Zr at 3.23 Å [HfC₂N₄ octahedron]", "Zr": "6 N at 2.28 Å and 12 Hf at 3.23 Å [ZrN₆ octahedron]", "C": "6 Hf at 2.28 Å", "N": "4 Hf at 2.28 Å and 2 Zr at 2.28 Å"}, "lowest_mixture_of_other_formulas": [{"formula": "Hf2CN", "space_group": "I4_1/amd", "share_of_atoms": 0.5, "formation_energy_eV_per_atom": -1.568, "structure_is_from": "our own calculations"}, {"formula": "HfZrN2", "space_group": "P6_3/mmc", "share_of_atoms": 0.5, "formation_energy_eV_per_atom": -1.97, "structure_is_from": "Alexandria"}], "energy_above_that_mixture_meV_per_atom": 25}, "structure": {"cell": {"a": 4.569}, "sites": [["Hf", "3c", 0, 0.5, 0.5], ["Zr", "1a", 0, 0, 0], ["C", "1b", 0.5, 0.5, 0.5], ["N", "3d", 0.5, 0, 0]], "relaxed_in": "r²SCAN", "before_relaxation": {"source": "a calculated one, made by putting other elements into a structure from the Materials Project or the Crystallography Open Database and relaxing it with the learned potential PET-OMat", "space_group": "Pm-3m", "cell": {"a": 4.58}, "sites": [["Hf", "3c", 0, 0.5, 0.5], ["Zr", "1a", 0, 0, 0], ["C", "1b", 0.5, 0.5, 0.5], ["N", "3d", 0.5, 0, 0]]}}, "notes_on_the_results": {"notes": ["Through its 2 C and 4 N, Hf shares edges with 8 Hf and 4 Zr, and corners with 6 Hf (Hf–C/N–Hf 180°). Through its 6 N, Zr shares edges with 12 Hf, and corners with 6 Zr (Zr–N–Zr 180°).", "The formation energy is relative to hcp Hf, ω-Zr (lower in r²SCAN than its usual form), graphite and N₂ molecules.", "No lower state came from starting with parallel spins."]}, "run_times": {"relaxation_and_ground_state": ["The learned potential PET-MAD, first guess at the structure, which DFT may not use (8 atoms): 12 s on 4 vCPUs (Intel Xeon).", "r²SCAN single point, 5 runs (8 atoms): from 5 s (500 k-points, light settings) to 12 s (11×11×11 k-mesh) on 4 vCPUs (AMD EPYC), summing to 40 s.", "r²SCAN relaxation (8 atoms, 500 k-points, 5 steps): 11 s on 4 vCPUs (AMD EPYC).", "r²SCAN single point with band energies (8 atoms, 500 k-points, bands at 91 k-points): 12 s on 4 vCPUs (Intel Xeon).", "r²SCAN single point with density of states (8 atoms, 256 k-points, 2,048-point k-mesh for the density of states): 10 s on 4 vCPUs (AMD EPYC).", "r²SCAN+SOC single point with density of states (8 atoms, 256 k-points, 2,048-point k-mesh for the density of states): 9 s on 16 vCPUs (AMD EPYC).", "Together these used 8.1 vCPU-minutes."]}}